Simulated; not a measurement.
{"formula": "C24H40CoN2Si2", "space_group": "P-1", "property": "band gap", "method": {"name": "HSE06, without phonons or spin–orbit coupling", "program": "dft", "known_error": "In our tests on 44 magnetic insulators of 3d metals, HSE06 missed the measured gap, mostly an edge of absorption, by 0.7 eV on average, and was usually too wide."}, "notes": ["The least direct gap is taken within one spin.", "HSE06 can open a false gap in a magnetic chalcogenide, pnictide or intermetallic compound of V, Cr, Fe, Co or Ni that is really a metal, or make a real gap far too wide: in one of our tests three times the measured one.", "Coordinates of k are in the reciprocal axes of the conventional cell.", "The remaining notes are on the crystal's structure and ground state.", "r²SCAN+rVV10 can choose the wrong magnetic order, or give one to a crystal that really has none."], "caution": "The crystal's structure or ground state is in some doubt; see the notes after the results.", "values": {"band_gap_eV": 2.3, "gap_type": "indirect, but nearly direct", "valence_top_at": "zone-boundary point k = (0, 0, 0.5)", "conduction_bottom_at": "zone-boundary point k = (0.5, −0.5, 0)", "least_direct_gap_eV": 2.32, "least_direct_gap_at": "zone-boundary point k = (0, 0.5, −0.5)", "sizes_of_the_largest_moments_within_atomic_spheres_μB": {"Co": 0.89}}, "structure": {"cell": {"a": 7.61, "b": 9.224, "c": 10.204, "alpha": 105.52, "beta": 109.3, "gamma": 103.06}, "sites": [["N", "2i", 0.2399, 0.14, 0.475], ["H", "2i", 0.0207, 0.7632, 0.6408], ["H", "2i", 0.0665, 0.6197, 0.3343], ["H", "2i", 0.0935, 0.5881, 0.1644], ["H", "2i", 0.1232, 0.0725, 0.7863], ["H", "2i", 0.1429, 0.9738, 0.5641], ["H", "2i", 0.1719, 0.6493, 0.6087], ["H", "2i", 0.2114, 0.3144, 0.0412], ["H", "2i", 0.2176, 0.5107, 0.2947], ["H", "2i", 0.2031, 0.895, 0.4133], ["H", "2i", 0.2414, 0.2629, 0.6778], ["H", "2i", 0.281, 0.8466, 0.7403], ["H", "2i", 0.2871, 0.3831, 0.5743], ["H", "2i", 0.3692, 0.5873, 0.0277], ["H", "2i", 0.3934, 1.0028, 0.1148], ["H", "2i", 0.3958, 0.0174, 0.5921], ["H", "2i", 0.408, 0.5482, 0.8623], ["H", "2i", 0.4337, 0.2904, 0.2645], ["H", "2i", 0.4773, 0.3202, 0.6726], ["H", "2i", 0.497, 0.7468, -0.0077], ["H", "2i", 0.5113, 0.3839, 0.4687], ["Co", "1a", 0, 0, 0], ["Si", "2i", 0.1339, 0.6593, 0.8424], ["C", "2i", 0.0234, 0.09, 0.8388], ["C", "2i", 0.07, 0.2183, 0.9751], ["C", "2i", 0.0803, 0.533, 0.2447], ["C", "2i", 0.0984, 0.8019, 0.9912], ["C", "2i", 0.153, 0.7368, 0.6946], ["C", "2i", 0.1778, 0.0099, 0.2177], ["C", "2i", 0.2462, 0.9497, 0.1068], ["C", "2i", 0.2459, 0.9992, 0.5132], ["C", "2i", 0.2886, 0.1515, 0.3565], ["C", "2i", 0.3165, 0.2843, 0.6065], ["C", "2i", 0.3737, 0.6324, 0.9398], ["C", "2i", 0.4184, 0.2838, 0.3645]], "relaxed_in": "r²SCAN+rVV10", "starting_structure": "a measured one from the Crystallography Open Database"}, "ground_state": {"method": "r²SCAN+rVV10", "program": "dft", "energy_above_hull_meV_per_atom": 182, "band_gap_eV": 0.87, "magnetic_order": "ferromagnetic", "kind_of_order_is_decided_in_this_method": false}, "notes_on_the_results": {"notes": ["Both edges belong to the majority spin.", "The remaining notes are on the crystal's structure and ground state.", "Its volume ends 6% smaller than in the measured structure from which it began. The calculation leaves out thermal and zero-point expansion.", "The magnetic order is undecided, since the lowest states are too close to rank with confidence. The spins lie 7.6 Å or more apart and hardly couple, so they would be paramagnetic at all but the lowest temperatures."]}, "run_times": {"this_property": ["HSE06 single point with band energies (69 atoms, 12 k-points, bands at 7 k-points, spin-polarised): 76 s on 32 vCPUs (Intel Xeon)."]}}